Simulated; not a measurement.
{"formula": "MnRuBe4", "space_group": "F-43m", "property": "orbital make-up of the electronic states", "method": {"name": "r²SCAN, with Löwdin's projections of the states", "program": "our DFT code", "known_error": "In our tests on 61 crystals, our DFT code and VASP agreed within 0.05 eV on a centre and 1 point on a share nine times in ten, but another choice of orbitals often changes a share by 10 to 60% of itself, and typically moves a centre by 0.1 eV, or by 0.3 for an early metal's d and 0.7 for a metal's p."}, "notes": ["Our DFT code projects the states on free atoms' orbitals, made orthogonal by Löwdin's method, and our own script averages over energy, so counts and shares are approximate.", "A shell's centre is the mean energy of the middle 80% of its filled states, over all its element's atoms, and its marks are the means around their 10% and 90% points. Its count includes its share of the bonds, so a formally empty shell has one too.", "Energies are from the Fermi level, and states are counted down to −12 eV. A shell may have gaps between its marks, so its centre is a mean and needn't be a level. Weight in a distant band can pull a mark far out, and the centre too.", "Densities of states are of both spins, and are converged to about 5%, except beside narrow peaks and in dips. Those at the Fermi level are averaged over about 0.1 eV, so beside a steep edge they take in its tail.", "The rest of the states lies in shells that aren't named, such as most elements' outer s, or in no orbital, as between the atoms. Most metals' empty p shells aren't projected on, so their neighbours' counts and shares take in part of that weight.", "The remaining notes are on the crystal's structure and ground state.", "r²SCAN can give a metal moments that are too large, or that the real one lacks, and can choose the wrong order."], "values": {"filled_shells": {"Mn 3d": {"electrons_per_atom": 5.5, "centre_eV": -2.73, "lower_mark_eV": -4.6, "upper_mark_eV": -1.0}, "Ru 4d": {"electrons_per_atom": 7.3, "centre_eV": -2.65, "lower_mark_eV": -5.0, "upper_mark_eV": -0.8}}, "states_at_the_fermi_level_per_eV_per_atom": 0.24, "mean_states_per_eV_per_atom_in_ranges_from_the_fermi_level": {"−1.5 to 0 eV": 0.5, "−0.3 to 0 eV": 0.22, "0 to 0.3 eV": 0.2, "0 to 1.5 eV": 0.33}, "shares_at_the_fermi_level_percent": {"Ru 4d": 42, "Mn 3d": 23, "the rest": 35}, "states_at_the_fermi_level_per_eV_per_atom_of_its_element": {"Mn 3d": 0.34, "Ru 4d": 0.61}}, "structure": {"cell": {"a": 6.078}, "sites": [["Mn", "4a", 0, 0, 0], ["Ru", "4c", 0.25, 0.25, 0.25], ["Be", "16e", 0.6247, 0.6247, 0.6247]], "relaxed_in": "r²SCAN", "starting_structure": "a calculated one from the Alexandria database"}, "ground_state": {"method": "r²SCAN", "program": "our DFT code", "energy_above_hull_meV_per_atom": 0, "magnetic_order": "ferromagnetic"}, "notes_on_the_results": {"notes": ["Within 1.5 eV of the Fermi level the density of states, per eV and atom and averaged over about 0.1 eV, is highest (1.00) at −1.10 eV. It stays above half of that from −1.98 to −0.83 eV, which reaches beyond those 1.5 eV. Within 1.5 eV of the Fermi level it is lowest (0.15) at +0.25 eV."]}, "run_times": {"this_property": ["Our DFT code, r²SCAN single point with density of states (6 atoms, 10×10×10 k-mesh, 19×19×19 k-mesh for the density of states, spin-polarised): 58 s on 4 vCPUs (Intel Xeon)."]}}